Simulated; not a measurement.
{"formula": "CuFeS2", "space_group": "I-42d", "property": "sound speeds, the Debye temperature, and rough estimates of the thermal conductivity", "method": {"name": "Christoffel's equation for sound, starting from the crystal as relaxed in PBEsol", "program": "dft", "run_in": "PBEsol", "by_quantity": ["Debye temperature, longitudinal speed of sound, transverse speed of sound: PBEsol, from the elastic constants"], "in_general": "The elastic constants, from strained cells in the ground state's own method, give the speeds and the Debye temperature. Cahill's model gives the conductivity of a glass, and Slack's formula a rough one for the crystal, with no scattering calculated and the anharmonicity guessed from Poisson's ratio. In our test on 51 measured crystals, with r²SCAN's elastic constants, Slack's was typically off by a factor of 2.6, either way. The ground state's own program gives the stresses. Our own scripts fit the elastic constants to them, and apply the published formulas.", "caveats": ["The ground state's runs didn't search the filling of the open d or f shell, so a state of lower energy, perhaps with a gap, may have been missed."]}, "structure": {"cell": {"a": 5.15, "c": 10.171}, "sites": [["Cu", "4a", 0, 0, 0], ["Fe", "4b", 0, 0, 0.5], ["S", "8d", 0.2606, 0.25, 0.125]], "relaxed_in": "PBEsol", "starting_structure": "a measured one from the Crystallography Open Database"}, "values": {"longitudinal_sound_speed_of_a_polycrystal_in_km/s": 4.92, "shear_sound_speed_of_a_polycrystal_in_km/s": 2.15, "Debye_mean_of_the_sound_speeds_in_km/s": 2.41, "highest_sound_speed_in_any_direction_in_km/s": 5.08, "lowest_sound_speed_in_any_direction_in_km/s": 1.78, "acoustic_impedance_of_a_polycrystal_in_MRayl": 22.2, "Debye_temperature_from_the_elastic_constants_in_K": 280, "least_lattice_thermal_conductivity_at_300_K_by_Cahill's_model_in_W/(m_K)": 0.71, "lattice_thermal_conductivity_at_300_K_by_Slack's_formula_in_W/(m_K)": null}, "notes_on_the_results": {"notes": ["Sound, from the elastic constants by the DFT code's PBEsol: in a polycrystal 4.92 km/s lengthwise and 2.15 in shear, from a bulk modulus of 81.5 GPa, a shear modulus of 20.8 GPa and a density of 4.52 g/cm³. Its acoustic impedance is 22.2 MRayl.", "The three waves' speeds in km/s are 4.72, 2.41 and 2.41 along a; 4.77, 2.41 and 2.41 along c. Over all directions they range from 1.78 to 5.08.", "Debye temperature: 280 K, from a mean speed of 2.41 km/s, which is over the single crystal's directions and weights the slowest waves most.", "Cahill's model gives 0.71 W/(m K) at 300 K for the conductivity that its lattice would have as a glass, which is roughly the least that it could have.", "In PBEsol it is a metal, whose electrons carry and scatter heat, so Slack's estimate is left out."]}, "run_times": {"this_calculation": ["PBEsol relaxation in a fixed cell for the elastic constants, 5 runs (8 atoms, 13×13×13 k-mesh, spin-polarised): from 76 s (3 steps) to 19 min (6 steps) on 16 vCPUs, summing to 44 min."]}}